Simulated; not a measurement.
{"formula": "KLiHgSe2", "space_group": "C2/m", "property": "effective masses", "method": {"name": "r²SCAN+rVV10 without spin–orbit coupling or phonons, as the bare bands' conductivity masses, averaged over each edge's carriers at 300 K", "program": "The DFT code and BoltzTraP2 26.3.1", "known_error": "In our tests against HSE06 with spin–orbit coupling, r²SCAN's mean masses were 8% off for the electrons of 12 semiconductors and 13% off for the holes of nine, which were mostly too light."}, "notes": ["A carrier's mass is the harmonic mean over directions.", "The distance to the next band is the least at one k-point, among the states within 0.1 eV of the edge.", "Spin–orbit coupling on its heavy atoms can change the masses markedly.", "The remaining notes are on the crystal's structure and ground state.", "Without spin–orbit coupling, a narrow gap in r²SCAN+rVV10 of a compound of Sb, Te, Hg or Tl can be too wide as well as too narrow."], "structure": {"cell": {"a": 13.378, "b": 4.358, "c": 9.464, "beta": 98.87}, "sites": [["K", "4i", 0.1592, 0, 0.1757], ["Li", "4i", 0.1716, 0, 0.5671], ["Hg", "4i", 0.4498, 0, 0.2967], ["Se", "4i", 0.1345, 0, 0.8297], ["Se", "4i", 0.3653, 0, 0.5686]], "relaxed_in": "r²SCAN+rVV10", "starting_structure": "a calculated one from the Alexandria database"}, "values": {"electron_mass_mₑ": 0.19, "electron_masses_by_direction_mₑ": {"along b": 0.12, "along [101]": 0.19, "at 20° from [10−1]": 0.44}, "electron_density_of_states_mass_mₑ": 0.21, "effective_density_of_conduction_states_at_300_K_per_cm3": 2.4e+18, "conduction_bottom_at": "Γ", "distance_to_the_next_conduction_band_eV": 1.26, "hole_mass_mₑ": 1.2, "hole_masses_by_direction_mₑ": {"along b": 0.83, "along a": 0.86, "normal to the ab plane": 5.0}, "hole_density_of_states_mass_mₑ": 2.4, "effective_density_of_valence_states_at_300_K_per_cm3": 9.6e+19, "valence_top_at": "Γ", "distance_to_the_next_valence_band_eV": 0.0}, "ground_state": {"method": "r²SCAN+rVV10", "program": "dft", "energy_above_hull_meV_per_atom": 29, "magnetic_order": "none"}, "notes_on_the_results": {"notes": ["The remaining notes are on the crystal's structure and ground state.", "The crystal lies 29 meV per atom above another structure of this formula, one from Alexandria in space group I-4m2."]}, "run_times": {"this_property": ["r²SCAN+rVV10 single point with band energies, 6 runs (10 atoms, 48 k-points): from 9 s (bands at 58 k-points) to 21 s (bands at 320 k-points) on 16 vCPUs (Intel Xeon), summing to 92 s.", "BoltzTraP2, band interpolation and Boltzmann transport (10 atoms, 5 bands, 682 irreducible k-points): 25 s on 4 vCPUs (Intel Xeon).", "Together these used 26 vCPU-minutes."]}}